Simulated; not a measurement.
{"formula": "BiAlIrO6", "space_group": "P-31c", "property": "electronic permittivity and Born charges", "method": {"name": "HSE06 perturbation theory, with the ions held, on the structure from r²SCAN, in its magnetic order and averaged over that order's domains", "program": "dft", "known_error": "In our tests of HSE06 on 15 magnetic insulators, beside four in which it gave no value or didn't finish, the electronic permittivity was typically 6% from the measured one, and no crystal's mean error was much over 10%, except in two compounds of Eu, whose values were 20 and 51% too high, but no tested crystal had a moment on a 4d or 5d metal."}, "notes": ["The indices and the reflectance, at normal incidence, hold well below the gap and above the vibrations, and the polarisability is by Clausius and Mossotti's relation. A single permittivity is a mean over directions, and the single index and the reflectance follow from the mean electronic permittivity. The principal indices are listed lowest first, and the birefringence is their spread.", "Tensors have x along a and y in the plane of a and b, and a Born tensor is that of the atom at its site's listed position, with a row for each direction of the field.", "The structure's stability wasn't tested in HSE06.", "The remaining notes are on the crystal's structure and ground state.", "The magnetic orders were compared without spin–orbit coupling, which is strong on Ir, and can change which is lowest.", "r²SCAN can choose the wrong magnetic order, or give one to a crystal that really has none."], "caution": "Some of these results are doubtful; see the notes after them.", "values": {"electronic_permittivity": 9.51, "refractive_index": 3.08, "principal_refractive_indices": [3.002, 3.002, 3.239], "birefringence": 0.237, "reflectance_below_the_gap": 0.26, "electronic_polarisability_Å3_per_formula_unit": 19.2, "electronic_permittivity_tensor": [[9.01, 0, 0], [0, 9.01, 0], [0, 0, 10.5]], "born_charges_e": [{"site": "Bi", "mean": 6.04, "tensor": [[5.05, -1.6, 0], [1.6, 5.05, 0], [0, 0, 8.02]]}, {"site": "Al", "mean": 2.91, "tensor": [[4.09, 0, 0], [0, 4.09, 0], [0, 0, 0.56]]}, {"site": "Ir", "mean": 7.82, "tensor": [[7.95, 0, 0], [0, 7.95, 0], [0, 0, 7.56]]}, {"site": "O", "mean": -2.8, "tensor": [[-3.68, 0.27, 1.7], [0.15, -2.02, -0.7], [1.96, -1.0, -2.69]]}]}, "structure": {"cell": {"a": 5.059, "c": 9.834}, "sites": [["Bi", "2b", 0, 0, 0], ["Al", "2c", "1/3", "2/3", 0.25], ["Ir", "2d", "2/3", "1/3", 0.25], ["O", "12i", 0.0043, 0.3724, 0.1434]], "relaxed_in": "r²SCAN", "starting_structure": "a calculated one from the Alexandria database"}, "ground_state": {"method": "r²SCAN", "program": "dft", "energy_above_hull_meV_per_atom": 24, "magnetic_order": "antiferromagnetic"}, "notes_on_the_results": {"notes": ["Those differ slightly, which adds to the error of any difference between the runs, and can by itself fail a check.", "The field's first k-mesh was too coarse, so HSE06's response is from a finer one.", "Where the gap without exact exchange is narrow or closed, as it is here, HSE06's electronic permittivity can be far off. In our test on PbS, as HSE06 relaxed it, it was 24% too low.", "Spin–orbit coupling closes the gap in r²SCAN, so these values, which leave it out, may be far off.", "The remaining notes are on the crystal's structure and ground state.", "Without a U, the gap in r²SCAN of a compound with moments on an open d shell can be several times too narrow."]}, "run_times": {"this_property": ["HSE06 single point (36 atoms, 24 k-points, spin-polarised): 79 s on 16 vCPUs (AMD EPYC).", "HSE06 DFPT permittivity and Born charges with their ground state (36 atoms, 24 k-points, spin-polarised): 3.2 h on 32 vCPUs (Intel Xeon).", "PBEsol+U single point, 6 runs (36 atoms, 24 k-points, spin-polarised): 33 to 68 s each on 4 vCPUs (Intel Xeon), summing to 4.9 min.", "PBEsol+U single point (36 atoms, 224 k-points, spin-polarised): 32 s on 16 vCPUs (AMD EPYC).", "PBEsol+U search for the lowest filling of the orbitals (36 atoms, 6 k-points, spin-polarised, light settings): 37 s on 4 vCPUs (Intel Xeon).", "PBEsol+U single point with band energies, 2 runs (36 atoms, 224 k-points, spin-polarised): 40 s (bands at 15 k-points) and 1.9 min (bands at 148 k-points) on 16 vCPUs.", "HSE06 DFPT permittivity and Born charges with their ground state (36 atoms, 72 k-points, further k-points of its own for the field's response, spin-polarised): 75 min on 32 vCPUs (Intel Xeon).", "Together these used 143 vCPU-hours."]}}